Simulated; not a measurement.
{"step": "SiH2* → SiH* + H*", "face": "CsCl-type RuSi(110)", "about": "Part of a network of reactions for the thermal atomic layer deposition of RuSi on itself. The slab was cut from the crystal at rev-vdW-DF2's lattice (a = 2.931 Å), and is 6.3 Å thick, with its lowest 50% of atoms held and Ru and Si outermost. In rev-vdW-DF2 it had the lowest surface energy of 8 endings of 5 low-index faces that aren't polar, each in its smallest cell, at chemical potentials midway between those of the film's equilibria with its two neighbouring solids. In rev-vdW-DF2's tests of this slab with Cl, CO and an adatom, a finer k-mesh than the energies' moved an energy of adsorption by up to 0.03 eV (1.5%), a wider cell (where the site was the same) by 0.02 eV (1.1%), and more held layers by 0.04 eV (2.2%), where the percentages are of those energies' mean size. The film is taken to be this form of the crystal, though it may grow in another, or be amorphous.", "method": "Plane-wave PAW DFT in our DFT code. rev-vdW-DF2 made the structures and vibrations, from starts that learned potentials proposed, and r²SCAN+rVV10, optB88-vdW and RPBE are single points on those structures. optB88-vdW is close kin to rev-vdW-DF2, so their agreement shows little, and RPBE has no dispersion, so it binds large fragments too weakly. A star marks what is adsorbed. Each fragment is alone in its cell on a clean face, where a film that grows is crowded and rough. Energies are electronic, with no zero-point energy unless they say so. The slab is Ru32Si32, with its lowest 32 atoms held, in a cell of 0.97 nm² by 22.5 Å, with a dipole correction. Its k-mesh is 2×2 shifted for structures and 3×3 for energies, which are extrapolated from a Gaussian smearing of 0.2 eV. Each energy had a search for lower electronic states. rev-vdW-DF2's also tested for a magnet, and the other methods have spin only where it found one. Wavenumbers are with the slab held still, so by the reduced mass the stretch of a bond to one of its atoms is too low, by up to about half where that atom is much the lighter. Reactants and products are each at their lowest found, and apart, from runs that aren't among those timed here. Atoms count as bonded within 1.22 times the sum of their covalent radii plus 0.1 Å, and hollows of different stacking aren't told apart.", "search": "The learned potential PET-MAD began 18 scans and 40 guesses with the bonds half made, and refined the lowest, which it also tried at 24 other places. Another learned potential climbed from 32 copies of the lowest tops. DFT tried 2 of the lowest paths, and a lower one may exist. Moves between sites and conformers are taken to be faster than the step. One calculator jumped between all these structures, which is the likely cause of any warning on its trajectory's energy.", "known_errors": ["Against 15 barriers of small molecules on Ru, Rh, Ir and NiAl, derived from measurements (three are those of functionals that match molecular beams, one of them RPBE), the mean absolute error was 0.41 eV (46% of the mean size) in rev-vdW-DF2, 0.50 (55%) in r²SCAN+rVV10, 0.35 (39%) in optB88-vdW and 0.16 (18%) in RPBE. On average rev-vdW-DF2 put the 7 from the gas 0.56 eV (77%) too low, the 5 splittings on the surface 0.29 eV (31%) too low and the 3 recombinations 0.28 eV (22%) too high. In rev-vdW-DF2, 29 differences between them of over 0.2 eV (0.87 on average) were 58% off, and 86% had the right sign. So rev-vdW-DF2 missed our pass mark (0.2 eV and 25%, with differences under 50% off and 85% right in sign). RPBE met it. Trends between faces are barely tested. No measured case had a halogen, a precursor or a large ligand, or was on Mo or a silicide.", "A random 162 steps were searched again on PET-MAD alone, about three times as hard and from another seed. In rev-vdW-DF2 its top was over 0.1 eV lower (about 14% of a typical barrier) in 24, and that much higher in 11. Only 10 of the lower ones were converged saddles that lead to the products, and those were at most 0.5 eV lower.", "As a test of the program alone, VASP made r²SCAN+rVV10 single points on the same structures for 1099 steps of smaller fragments without spin. Its barriers differed from our DFT code's by a mean 0.004 eV (0.6% of their mean size), and by at most 0.03."], "outcome": "The top is a saddle that was converged on DFT's forces, with a negative curvature along its mode. DFT relaxations from its two sides gave the structures before and after it. Those could stop at 0.05 eV/Å, so either may be a shelf and no true minimum.", "top_above_the_reactants_eV": {"rev-vdW-DF2": 0.44, "r²SCAN+rVV10": 0.43, "optB88-vdW": 0.55, "RPBE": 0.57, "range": "0.14 eV, 28% of their mean size (0.12 eV without RPBE)"}, "reaction_energy_eV": {"rev-vdW-DF2": 0.11, "r²SCAN+rVV10": 0.06, "optB88-vdW": 0.2, "RPBE": 0.21, "range": "0.15 eV, 103% of their mean size (0.14 eV without RPBE)", "signs": "agree"}, "rates": {"about": "By transition-state theory, at kT/h over the highest in free energy of the top and the two sides, with no tunnelling, diffusion or count of equivalent paths. Where two fragments meet, a constant is per site, and is to be multiplied by both coverages. The adsorbate's atoms vibrate harmonically on a rigid slab, with imaginary modes and those under 50 cm⁻¹ raised to that, which understates the entropy of what is loosely bound.", "°C": [200, 300, 400], "forward": {"rev-vdW-DF2_zero_point_change_to_the_top_eV": -0.1, "rev-vdW-DF2_prefactor_over_the_top_at_300_°C_per_s": "1.0e+13", "log10_rate_constant_per_s": {"rev-vdW-DF2": [9.3, 10.0, 10.5], "r²SCAN+rVV10": [9.4, 10.1, 10.6], "optB88-vdW": [8.2, 9.1, 9.7], "RPBE": [8.0, 8.9, 9.6], "range": [1.4, 1.2, 1.0], "range_without_RPBE": [1.2, 1.0, 0.9]}}, "backward": {"rev-vdW-DF2_zero_point_change_to_the_top_eV": -0.05, "rev-vdW-DF2_prefactor_over_the_top_at_300_°C_per_s": "8.3e+12", "log10_rate_constant_per_s": {"rev-vdW-DF2": [9.9, 10.5, 10.9], "r²SCAN+rVV10": [9.4, 10.1, 10.5], "optB88-vdW": [9.6, 10.3, 10.7], "RPBE": [9.6, 10.2, 10.7], "range": [0.5, 0.4, 0.4], "range_without_RPBE": [0.5, 0.4, 0.4]}}}, "in_rev-vdW-DF2": {"apart": {"SiH2*": "Si to 2 Ru and 2 Si", "H*": "H to 1 Ru", "SiH*": "Si to 2 Ru and 1 Si"}, "along_the_path": {"before": {"eV_against_the_top_on_the_structures_mesh": -0.41, "parting_Si1–H2_Å": 1.77, "bonded": "Si to 2 Ru and 1 Si; H to 1 Ru"}, "top": {"eV_against_the_top_on_the_structures_mesh": 0.0, "parting_Si1–H2_Å": 3.46, "bonded": "Si to 2 Ru and 1 Si; H to 1 Ru"}, "after": {"eV_against_the_top_on_the_structures_mesh": -0.25, "parting_Si1–H2_Å": 4.5, "bonded": "Si to 2 Ru and 1 Si; H to 1 Ru"}}, "at_the_top": {"bonds_to_the_slab_Å": {"Si1–Ru(s)": [2.31, 2.35], "Si1–Si(s)": [2.5], "H2–Ru(s)": [1.7]}, "own_bonds_Å": {"Si1–H3": 1.5}, "bader_charge_e": 0.27, "bader_charges_e": {"Si1": 1.03, "H2": -0.15, "H3": -0.61}, "work_function_eV": {"clean": 5.14, "with_it": 4.9}, "d_band_centre_of_the_bonded_atoms_when_clean_eV": -1.33, "largest_move_of_a_slab_atom_Å": 0.15, "wavenumbers_cm-1": "500i 119 236 249 350 398 470 1564 2069", "structure_Å": "Si1 0.00 0.00 1.69; H2 -2.41 -2.45 1.25; H3 0.27 -0.27 3.15; Si(s) 1.41 -1.14 -0.03; Ru(s) 0.45 1.40 -0.09; Ru(s) -1.27 -0.96 -0.04; Ru(s) -2.84 -3.38 -0.11"}}, "run_times": ["a search for a fragment's poses with the learned potential PET-MAD (67 atoms): 90 s on 16 vCPUs (AMD EPYC).", "a search for a step's saddles with the learned potential PET-MAD (67 atoms): 646 s on 16 vCPUs (AMD EPYC).", "rev-vdW-DF2 search for a saddle and its ends in our DFT code, with the learned potential PET-MAD choosing the steps (67 atoms): 575 s on 16 vCPUs (AMD EPYC).", "rev-vdW-DF2 relaxation of a slab in our DFT code (64 atoms): 22 s on 16 vCPUs (AMD EPYC).", "rev-vdW-DF2 single point on a slab in our DFT code, with a search for lower electronic states, 3 runs (64 to 67 atoms): 13 to 206 s each on 16 vCPUs (AMD EPYC).", "r²SCAN+rVV10 single point on a slab in our DFT code, with a search for lower electronic states, 2 runs (64 to 67 atoms): 57 to 128 s each on 16 vCPUs (AMD EPYC).", "optB88-vdW single point on a slab in our DFT code, with a search for lower electronic states, 2 runs (64 to 67 atoms): 25 to 37 s each on 16 vCPUs (AMD EPYC).", "RPBE single point on a slab in our DFT code, with a search for lower electronic states, 2 runs (64 to 67 atoms): 15 to 26 s each on 16 vCPUs (AMD EPYC).", "searches for saddles and their ends with a learned potential, and not DFT (67 atoms): 19 s on one shared H100.", "rev-vdW-DF2 force constants of an adsorbate by finite differences in our DFT code (67 atoms): 211 s on 16 vCPUs (AMD EPYC)."]}